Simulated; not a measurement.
{"formula": "C5H6AgClN4O6", "space_group": "P-1", "property": "Bader charges", "method": {"name": "r²SCAN+rVV10, with Bader's analysis of the density", "program": "our DFT code", "known_error": "In our tests on over 100 crystals, our DFT code's and VASP's mean charges of an element differed by 0.01 e in the median, and by about 0.3 e at most, in perchlorates, where our DFT code's match a calculation with all the electrons."}, "notes": ["Sites are numbered by element in the order of the structure's list, and are given only where an element's atoms differ by 0.05 e or more.", "A Bader charge is not an oxidation state: in a salt it's usually smaller, and in an alloy it also counts how the atoms share the space.", "Our own script averages the atoms' charges, and gives any maximum of the density on a bond between two like atoms of a non-metal or metalloid to those atoms.", "The remaining notes are on the crystal's structure and ground state.", "r²SCAN+rVV10 puts Cu's and Ag's filled d levels too high, so such a compound's gap is typically 0.6 to 1.1 eV too narrow, and can close."], "caution": "The crystal's structure or ground state is in some doubt; see the notes after the results.", "values": {"mean_charges_e": {"Ag": 0.64, "C": 0.91, "O": -1.11, "N": -1.07, "H": 0.41, "Cl": 3.3}, "charges_of_unlike_sites_e": {"C1": 1.65, "C2": 0.43, "C3": 0.07, "C4": 1.31, "C5": 1.08, "O1": -1.04, "O2": -1.06, "O3": -1.23, "O4": -1.06, "O5": -1.04, "O6": -1.24, "N1": -0.97, "N2": -1.32, "N3": -1.26, "N4": -0.73, "H1": 0.2, "H2": 0.63, "H3": 0.64, "H4": 0.15, "H5": 0.67, "H6": 0.16}, "mean_basin_volumes_Å3": {"Ag": 21.1, "C": 7.9, "O": 16.4, "N": 12.5, "H": 3.6, "Cl": 5.4}}, "structure": {"cell": {"a": 5.426, "b": 8.647, "c": 11.098, "alpha": 73.46, "beta": 82.61, "gamma": 73.62}, "sites": [["Ag", "2i", 0.2051, 0.0423, 0.407], ["C", "2i", 0.0355, 0.2362, 0.6076], ["C", "2i", 0.071, 0.5934, 0.249], ["C", "2i", 0.2567, 0.6731, 0.1954], ["C", "2i", 0.2868, 0.8028, 0.2426], ["C", "2i", 0.3372, 0.3324, 0.5], ["O", "2i", 0.159, 0.9118, 0.8906], ["O", "2i", 0.0845, 0.7123, 0.801], ["O", "2i", 0.2536, 0.2189, 0.9725], ["O", "2i", 0.3674, 0.8761, 0.6944], ["O", "2i", 0.5107, 0.3329, 0.1169], ["O", "2i", 0.4528, 0.8894, 0.1942], ["N", "2i", 0.0754, 0.3578, 0.6532], ["N", "2i", 0.144, 0.8446, 0.3419], ["N", "2i", 0.2011, 0.219, 0.5095], ["N", "2i", 0.269, 0.4209, 0.5837], ["H", "2i", 0.0294, 0.4948, 0.2198], ["H", "2i", 0.1274, 0.1582, 0.0151], ["H", "2i", 0.3229, 0.2484, 0.0371], ["H", "2i", 0.3776, 0.638, 0.1172], ["H", "2i", 0.4337, 0.1495, 0.8795], ["H", "2i", 0.4906, 0.3504, 0.4295], ["Cl", "2i", 0.2752, 0.7919, 0.817]], "relaxed_in": "r²SCAN+rVV10", "starting_structure": "a measured one from the Crystallography Open Database"}, "ground_state": {"method": "r²SCAN+rVV10", "program": "our DFT code", "energy_above_hull_meV_per_atom": 538, "magnetic_order": "none"}, "notes_on_the_results": {"notes": ["The remaining notes are on the crystal's structure and ground state.", "The crystal's relaxation moved far from the starting structure.", "Its volume ends 6% smaller than in the measured structure from which it began. The calculation leaves out thermal and zero-point expansion."]}, "run_times": {"this_property": ["Our DFT code, r²SCAN+rVV10 single point with Bader charges (46 atoms, 105 k-points): 24 s on 16 vCPUs (AMD EPYC)."]}}